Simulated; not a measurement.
{"formula": "CaSb2Te4", "space_group": "R-3m", "property": "one free layer's structure and bands, and the energy to peel it off the crystal", "method": {"name": "r²SCAN+rVV10, with HSE06 for the gap that is marked so", "program": "dft", "known_error": "In our tests its exfoliation energies lay within the wide scatter of measurements for three crystals and 35% under the one measurement for a fourth, the gaps of 11 monolayers were on average a fifth narrower than tunnelling spectra give on a substrate (which itself narrows them), and the ionisation energies of three dichalcogenides were within 0.15 eV of the usual values on a substrate, so that with the narrow gaps their affinities came out 0.4 to 0.6 eV too large, while wide-gap BN's ionisation energy was 1.5 eV too small. Those tests were all without HSE06."}, "notes": ["Here k is in the reciprocal vectors of the layer's cell.", "The layer's other figures leave out spin–orbit coupling.", "The shortest contact between the crystal's layers is Te–Te.", "The layer was relaxed with about 14 Å of vacuum between its images, keeping its symmetry, and wasn't tested for distortions or unstable vibrations. Its cell is converged to about 0.3% by its stress, with any steps made between relaxations in fixed cells.", "The space group and the ground state are the bulk crystal's, as are the sizes of the errors in the later notes, though their warnings about the method hold for the layer too.", "The remaining notes are on the crystal's structure and ground state.", "The ground state's two gaps alone don't show whether spin–orbit coupling has inverted the bands.", "Without spin–orbit coupling, a narrow gap in r²SCAN+rVV10 of a compound of Sb, Te, Hg or Tl can be too wide as well as too narrow.", "With spin–orbit coupling a gap in r²SCAN+rVV10 is usually too narrow, unless the bands are inverted, so it needn't be nearer the real one than the gap without."], "caution": "Some of these results are doubtful; see the notes after them.", "structure": {"free_layer": {"layer_group_in_its_standard_setting": "p-3m1", "cell": {"a": 4.325, "b": 4.325, "gamma": 120.0}, "columns": ["element", "x", "y", "height_Å"], "atoms": [["Ca", 0.0, 0.0, 0.0], ["Sb", 0.6667, 0.3333, -3.911], ["Sb", 0.3333, 0.6667, 3.911], ["Te", 0.0, 0.0, -5.556], ["Te", 0.3333, 0.6667, -1.904], ["Te", 0.6667, 0.3333, 1.904], ["Te", 0.0, 0.0, 5.556]], "relaxed_in": "r²SCAN+rVV10"}, "bulk_crystal": {"cell": {"a": 4.341, "c": 42.361}, "sites": [["Ca", "3a", 0, 0, 0], ["Sb", "6c", 0, 0, 0.4254], ["Te", "6c", 0, 0, 0.1309], ["Te", "6c", 0, 0, 0.2885]], "relaxed_in": "r²SCAN+rVV10", "starting_structure": "a calculated one, made by putting other elements into a structure from the Materials Project or the Crystallography Open Database and relaxing it with the learned potential PET-OMat"}}, "values": {"exfoliation_energy_meV_per_Å2": 18.9, "exfoliation_energy_meV_per_atom": 44, "layer_band_gap_eV": 1.19, "layer_gap_is_direct": false, "layer_least_direct_gap_eV": 1.36, "layer_valence_top_at": "a point near k = (0.1, 0.07)", "layer_conduction_bottom_at": "Γ", "layer_band_gap_hse06_eV": 1.39, "layer_band_gap_with_spin_orbit_eV": 0.89, "layer_ionisation_energy_eV": 5.28, "layer_electron_affinity_eV": 4.09, "layer_magnetic_order": "none", "layer_thickness_between_outermost_nuclei_Å": 11.11, "layer_strain_when_freed_percent": -0.4, "layer_spacing_in_the_crystal_Å": 14.12, "shortest_contact_between_layers_Å": 3.93}, "ground_state": {"method": "r²SCAN+rVV10", "program": "dft", "energy_above_hull_meV_per_atom": 39, "magnetic_order": "none"}, "notes_on_the_results": {"notes": ["Where the edges lie is less sure than the gap, since other valleys may come close.", "In HSE06, by the DFT code, at the same positions and without spin–orbit coupling, the layer's gap is 1.39 eV, indirect by 0.23 eV. The crystal's gap in HSE06 is 0.87 eV.", "In the DFT code's r²SCAN+rVV10, the layer's gap is 0.89 eV with spin–orbit coupling and 1.19 eV without."]}, "run_times": {"this_property": ["r²SCAN+rVV10 single point, 7 runs (7 atoms): from 6 s (25 k-points, cell with vacuum) to 15 s (147 k-points) on 4 vCPUs (AMD EPYC), summing to 76 s.", "r²SCAN+rVV10 single point (7 atoms, 147 k-points): 8 s on 16 vCPUs (AMD EPYC).", "r²SCAN+rVV10 relaxation in a fixed cell, 3 runs (7 atoms, 49 k-points, cell with vacuum): from 12 s (5 steps) to 14 s (4 steps) on 4 vCPUs (AMD EPYC), summing to 38 s.", "r²SCAN+rVV10 single point with band energies, 8 runs (7 atoms, cell with vacuum): from 9 s (27 k-points, bands at 15 k-points) to 20 s (36 k-points, bands at 33 k-points) on 4 vCPUs (AMD EPYC), summing to 1.9 min.", "HSE06 single point with band energies (7 atoms, 98 k-points, bands at 3 k-points, cell with vacuum): 34 s on 32 vCPUs (AMD EPYC).", "HSE06 single point with band energies (7 atoms, 100 k-points, bands at 2 k-points): 34 s on 16 vCPUs (AMD EPYC).", "r²SCAN+rVV10+SOC single point with band energies, 2 runs (7 atoms, 25 k-points, cell with vacuum): 12 s (bands at 12 k-points) and 16 s (with a search for the band edges over many further k-points) on 16 vCPUs (AMD EPYC).", "Together these used 52 vCPU-minutes."]}}